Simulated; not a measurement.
{"formula": "BeSnAsP", "space_group": "I2_12_12_1", "property": "point defect", "of": {"defect": "As vacancy"}, "method": {"name": "HSE06 supercell at one k-point, with the atoms held where r²SCAN left them after a search in PBEsol, and corrected for its size", "program": "VASP 6.6.1, with our DFT code for the band gap and the permittivities, and pydefect 0.10.1 for the correction", "known_error": "Seven anion vacancies' levels were 0.5 eV from measured ones on average."}, "notes": ["Charges from +3 to −1 were calculated, in a supercell of 48 atoms whose images lie 10.3 Å apart. There, at one mean-value k-point, away from Γ, VASP relaxed twelve defect structures with PBEsol, and then, with r²SCAN, the best at each charge that the defect held. A relaxation stops, often at its first step in the second functional, once it is predicted to gain under 4 meV more in the first or 8 meV in the second, and that gain is counted. One that runs out of steps may have up to 50 meV left. The size correction (after Kumagai and Oba) uses a static permittivity of 12.4 to 12.6 by axis."], "structure": {"cell": {"a": 5.509, "b": 5.508, "c": 11.087}, "sites": [["Be", "4c", 0, 0.25, 0.1321], ["Sn", "4c", 0, 0.25, 0.6268], ["As", "4b", 0.25, 0.443, 0], ["P", "4a", 0.2026, 0, 0.25]], "relaxed_in": "r²SCAN", "starting_structure": "a calculated one from the Open Quantum Materials Database"}, "values": {"host_band_gap_eV": 1.38, "stable_charges": [1, 0, -1], "transition_levels": [{"charges": "+1/0", "above_valence_band_eV": 0.52, "below_conduction_band_eV": 0.86}, {"charges": "0/-1", "above_valence_band_eV": 0.88, "below_conduction_band_eV": 0.5}]}, "ground_state": {"method": "r²SCAN", "program": "our DFT code", "energy_above_hull_meV_per_atom": 8, "magnetic_order": "none"}, "notes_on_the_results": {"notes": ["VASP then ran HSE06 on three of the defect's structures and on the perfect cell, with the atoms held. Those are the states that were stable in r²SCAN or might become so, and the hybrid hasn't tested any other charge. The valence-band top is the perfect cell's highest level, moved by r²SCAN's step from its k-point to the true top, and the gap of 1.4 eV is HSE06's by our DFT code. These values leave out spin–orbit coupling, which narrows the ground state's gap by 0.04 eV.", "As the Fermi level rises through the gap, the defect's charge goes from +1 to 0, then −1. (+1/0) lies 0.52 eV above the valence-band top and 0.86 eV below the conduction-band bottom. (0/−1) lies 0.88 eV above the valence-band top and 0.50 eV below the conduction-band bottom.", "Counting from the valence-band top, the study from r²SCAN's energies, in the same gap, has (+1/0) at 0.47 eV; (0/−1) at 0.87 eV.", "At a charge of +1, its 2 nearest Be (at first 2.27 Å away) move about 0.35 Å outwards, and its 2 nearest Sn (at first 2.59 Å away) move about 0.3 Å inwards. At a charge of 0, with one unpaired electron and 68% of the atoms' spin on two Sn and two P, its 2 nearest Be (at first 2.27 Å away) move about 0.35 Å outwards, and its 2 nearest Sn (at first 2.59 Å away) move about 0.35 Å inwards. At a charge of −1, its 2 nearest Be (at first 2.27 Å away) move about 0.3 Å outwards, and its 2 nearest Sn (at first 2.59 Å away) move about 0.45 Å inwards.", "The remaining notes are on the crystal's structure and ground state.", "At its size, the gap in r²SCAN is typically 20 to 40% too narrow, by our tests, and can be under half the real one."]}, "run_times": {"this_property": ["Our DFT code, r²SCAN single point (8 atoms, 48 k-points): 8 s on 4 vCPUs (AMD EPYC).", "Our DFT code, HSE06 single point with band energies (8 atoms, 5×5×5 k-mesh, bands at 4 k-points): 99 s on 16 vCPUs (AMD EPYC).", "Our DFT code, r²SCAN single point with band energies (8 atoms, 128 k-points, bands at 4 k-points): 10 s on 4 vCPUs (AMD EPYC).", "Our DFT code, r²SCAN DFPT Γ-point phonons, permittivity and Born charges with their ground state (8 atoms, 128 k-points, 432-point k-mesh for the density and further k-points of its own for the field's response): 3.2 min on 16 vCPUs (AMD EPYC).", "pydefect, finite-size charge corrections, 13 runs: 2 to 3 s each on 4 vCPUs (AMD EPYC), summing to 29 s.", "Its runs, timed or not, include those on the perfect crystal, and the semilocal search for the defect's structures."]}}